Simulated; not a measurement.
{"subject": "A step of wet etching: the Sn–O bond of Sn(OH)₃–OSn(OH)₃, attacked in water by HF₂⁻, with 2 further water molecules", "context": "The cluster is a free molecule that stands for one site of SnO₂, with no lattice to hold it. A metal starts with at most four neighbours here, fewer than it has in many solids, and so may react far more easily than its film. Its levels include its uptake of water, which is taken to be fast, so they aren't like for like with a nonmetal's. It can take up only the case's own few waters, which it shares with any second metal, so it may still have too few. The etchant is met in buffered and dilute HF. Clusters and etchants are crossed systematically, so this needn't be a workable etch, and one step's rate isn't a film's etch rate.", "cluster_smiles": "[OH][Sn]([OH])([OH])[O:2][Sn:1]([OH])([OH])[OH]", "etchant_smiles": "[F-:3].F", "numbered_atoms": "1 is the centre, 2 leaves it, and 3 or an atom like it attacks. Protons on N, O, S and halogens are free to move, so the names are of the starting forms.", "total_charge": -1, "method": {"search": "A learned potential (OrbMol-v2), with a correction for the solvent that we fitted to DFT, searched at random for the complexes, intermediates and saddles, with protons passing directly or by way of the other molecules. It kept only paths on which the named etchant breaks the named bond, though a water may bind the centre too, and which leave the cluster's other bonds whole. So an attack by another of the molecules, on another bond or on a capping group may be faster. It also left out structures with a further bridge to a metal, which can be much lower. Most of that search ran on a quicker network that we taught to copy the potential, which then refined the lowest. A second search tried more of the waters on each metal, and other ways of sharing them and their protons, at the minima and saddles of the likelier paths, and a third did so again at those that then seemed to decide the barrier. DFT converged those that seemed clearly lower, and ωB97M-V chose among them. B3LYP-D4 binds each of a metal's ligands about 10 kJ/mol more weakly than ωB97M-V. That, and its liking for H₃O⁺, were then allowed for in choosing those forms, the paths and the side wells. All structures are closed shells, so no path by way of radicals, or of the solid's own electrons and holes, was searched.", "structures_and_vibrations": "B3LYP-D4 in PySCF, in a C-PCM continuum of water with SMD's radii (but at least 2 Å for metals), then converged the lowest candidates, followed each saddle downhill to both its ends by relaxations in short steps, and gave the vibrations, by differences of its forces. Its basis is def2-SVP on H to F, and def2-TZVP on heavier atoms without the main groups' f functions, with diffuse functions on N, chalcogens and halogens. Every structure, vibration and energy here is from DFT or beyond. ", "energies": "Final energies are single points by PySCF, in the def2-TZVPD basis with density fitting, in SMD's continuum of water at 25 °C, with SMD18's radii for Br and I and at least 2 Å for each metal. Elements past Kr have def2's scalar-relativistic core potentials, and there is no other relativity, no spin–orbit coupling and no counterpoise correction. The second continuum is C-PCM, with 1.2 times the van der Waals radii (1.32 Å for H, and at least 2.4 Å for metals) and no surface tensions. The values in a vacuum are on the same structures. There most ions with two or more negative charges don't bind their last electrons, which only the basis holds in. CCSD(T) is a composite estimate of its basis limit in a vacuum, with ωB97M-V's solvation energy added: Hartree–Fock in quadruple zeta, MP2's correlation extrapolated from triple and quadruple zeta (both by PySCF), and Psi4's DLPNO-CCSD(T) less its local MP2 in triple zeta, with its normal cut-offs, but for a tight one on pairs and looser ones on triples. The bases are jun-cc-pV(n+d)Z for H, B to F and Al to Cl, cc-pwCVnZ for the d block, and aug-cc-pwCVnZ less its highest diffuse shell for the heavier p block, with core potentials from Cu on. The d block's outer cores and the heavier p block's d shells are correlated, and other cores are frozen. On 14 small reactions of ours, the local approximation was 0.014 eV (0.6% of their mean size) from canonical CCSD(T) on average, and at most 0.04 eV (3%), and bound every complex a little too weakly.", "charges_and_bond_orders": "Charges, Wiberg's bond orders (both in intrinsic atomic orbitals) and frontier levels are ωB97M-V's in SMD. Atoms are numbered by their lines in that point's own structure, and angles are in degrees.", "free_energies": "A free energy adds to each method's energy the zero-point and thermal terms of a rigid rotor and harmonic oscillator, with Grimme's free-rotor entropy for soft modes, at 1 mol/L. Each state is the lowest arrangement that was found for it, with no symmetry number or entropy of conformers, so values are for one bond. Changes of conformer and of hydrogen bonds, the moves of protons away from an intermediate's centre or within the reactants' and products' complexes, and a metal's uptake of water are all taken to be fast.", "barriers_and_rates": "The barrier is the largest rise in free energy along the path, from the separate reactants, their complex, or any intermediate that is reached before that rise's top. B3LYP-D4, with estimated thermal terms, judges which minima off the path are so reached. But where such a minimum seemed deep enough to raise the barrier, and its way in lay within about 30 kJ/mol of that top, ωB97M-V at 25 °C settles it for all methods. Every method's barrier is along the path that is lowest by ωB97M-V, which needn't be its own lowest. Rates are Eyring's, with no tunnelling or recrossing. The continuum is that of pure water at 25 °C at every temperature, which is a rough stand-in for a hot or concentrated bath, and its own entropy is counted in the energy. Bringing molecules together costs a gas's entropy here, so a barrier from the separate reactants probably grows too fast with temperature, by roughly 15 kJ/mol in 100 K, and these rates give no reliable activation energy."}, "known_errors": "These calculations missed their check against measurements, in every method. On 31 measured rates of molecules in water, ωB97M-V's barriers are 13 kJ/mol (17%) off on average, which is over a hundredfold in rate. It orders 49 of 53 clearly different pairs of molecules' rates rightly, but its differences are about as far off as the measured ones are large. Against 19 etch rates of Si, Ge and their compounds, each taken as one site's barrier, it's 27 kJ/mol (30%) off, and orders only 16 of 21 clear pairs rightly, so it doesn't predict selectivities. Its 22 activation energies are 30 kJ/mol (51%) too low on average. No molecule tested an oxidation, fluoride's attack on Si, or any bond of Si or Ge but Si–O, and nothing tested HfO₂, ZrO₂, a low-k film or any III–V compound but AlN. For metals, ωB97M-V's barriers are 15 kJ/mol (29%) too low on average for eight exchanges on dissolved Al and Ga. Against nine etch rates of metals' oxides they are 44 (54%) too low, and order only 8 of 14 clear pairs rightly. In our own tests, three new searches in place of the one, with an earlier and less thorough way of following them up, moved 102 barriers by 4 kJ/mol (6%) on average, 13 of them by over 10, and by at most 26. Converging and vibrating the structures again in a triple-zeta basis on every atom moved 21 smaller cases' barriers by 1.2 kJ/mol (1.4%) on average, and by at most 4. The forces leave out the grid's response. Adding it, on a finer grid, moved 34 structures' free energies by 0.3 kJ/mol on average (0.4% of a typical barrier), and by at most 3.", "separate_reactants": {"about": "The zero of every level is the cluster alone at 1 mol/L, and the etchant together with its waters at 1 mol/L, each in the continuum. Its metal has taken up no more water there, so the other levels include any that it then binds. The etchant's waters are arranged as in a further search, for forms with fewer hydrogen bonds, whose softer vibrations lower the free energy. ", "cluster": {"centre": "Sn6", "centre's_charge": 2.04, "centre's_neighbours": [{"atoms": "Sn6–O5", "group": "O(Sn), which leaves", "length_ang": 1.967, "bond_order": 0.71, "charge": -1.03, "hydrogen_bonds_accepted": 0}, {"atoms": "Sn6–O7", "group": "OH", "length_ang": 1.975, "bond_order": 0.72, "charge": -0.91, "hydrogen_bonds_accepted": 0, "angle_from_the_leaving_atom": 105}, {"atoms": "Sn6–O8", "group": "OH", "length_ang": 1.995, "bond_order": 0.66, "charge": -0.9, "hydrogen_bonds_accepted": 1, "angle_from_the_leaving_atom": 103}, {"atoms": "Sn6–O9", "group": "OH", "length_ang": 1.979, "bond_order": 0.71, "charge": -0.91, "hydrogen_bonds_accepted": 0, "angle_from_the_leaving_atom": 114}], "highest_filled_eV": -11.376, "lowest_empty_eV": -0.592}, "etchant_with_its_waters": {"molecules": "HF₂⁻ + 2 H₂O", "highest_filled_eV": -11.267, "imaginary_modes_counted_as_real_per_cm": ["16i", "4i"]}}, "mechanism": "binding first: the metal takes a new group, beside its waters or in place of one, and the bond breaks afterwards", "lowest_path_found": [{"point": "the reactants' complex", "molecules": "Sn₂H₉O₉⁻ + 2 HF", "free_energy_at_25_C_kJ_per_mol": {"ωB97M-V": -36.0, "PBE0-D3(BJ)": -28.9, "r²SCAN-D4": -46.5, "LC-ωPBE-D3(BJ)": -32.0, "ωB97M-V in C-PCM": -57.6}, "energy_without_thermal_terms_by_ωB97M-V_kJ_per_mol": -115.2, "centre": "Sn6", "centre's_charge": 1.99, "centre's_neighbours": [{"atoms": "Sn6–O5", "group": "OH(Sn), which leaves", "length_ang": 2.156, "bond_order": 0.39, "charge": -0.86, "hydrogen_bonds_accepted": 0}, {"atoms": "Sn6–O7", "group": "OH", "length_ang": 2.02, "bond_order": 0.6, "charge": -0.9, "hydrogen_bonds_accepted": 1, "angle_from_the_leaving_atom": 84}, {"atoms": "Sn6–O8", "group": "OH", "length_ang": 2.031, "bond_order": 0.61, "charge": -0.96, "hydrogen_bonds_accepted": 0, "angle_from_the_leaving_atom": 174}, {"atoms": "Sn6–O9", "group": "OH", "length_ang": 2.0, "bond_order": 0.66, "charge": -0.94, "hydrogen_bonds_accepted": 0, "angle_from_the_leaving_atom": 90}, {"atoms": "Sn6–O12", "group": "OH", "length_ang": 2.012, "bond_order": 0.61, "charge": -0.9, "hydrogen_bonds_accepted": 1, "angle_from_the_leaving_atom": 82}]}, {"point": "saddle 1", "what": "Between the two ends of its descents, Sn6–F11 forms and H16 moves from F11 to O4.", "unstable_mode_per_cm": "44i", "that_mode_mostly_changes": ["Sn6–F11"], "free_energy_at_25_C_kJ_per_mol": {"ωB97M-V": -25.3, "PBE0-D3(BJ)": -13.5, "r²SCAN-D4": -34.8, "LC-ωPBE-D3(BJ)": -18.7, "ωB97M-V in C-PCM": -43.8}, "energy_without_thermal_terms_by_ωB97M-V_kJ_per_mol": -105.5, "centre": "Sn6", "centre's_charge": 1.97, "centre's_neighbours": [{"atoms": "Sn6–O5", "group": "OH(Sn), which leaves", "length_ang": 2.134, "bond_order": 0.41, "charge": -0.85, "hydrogen_bonds_accepted": 0}, {"atoms": "Sn6–O7", "group": "OH", "length_ang": 2.065, "bond_order": 0.52, "charge": -0.85, "hydrogen_bonds_accepted": 1, "angle_from_the_leaving_atom": 170}, {"atoms": "Sn6–O8", "group": "OH", "length_ang": 2.002, "bond_order": 0.65, "charge": -0.95, "hydrogen_bonds_accepted": 0, "angle_from_the_leaving_atom": 94}, {"atoms": "Sn6–O9", "group": "OH", "length_ang": 2.008, "bond_order": 0.61, "charge": -0.9, "hydrogen_bonds_accepted": 1, "angle_from_the_leaving_atom": 84}, {"atoms": "Sn6–F11", "group": "FH", "length_ang": 3.168, "bond_order": 0.04, "charge": -0.57, "hydrogen_bonds_accepted": 0, "angle_from_the_leaving_atom": 85}, {"atoms": "Sn6–O12", "group": "OH", "length_ang": 2.004, "bond_order": 0.65, "charge": -0.94, "hydrogen_bonds_accepted": 0, "angle_from_the_leaving_atom": 90}], "other_changing_bonds": [{"atoms": "O4–H16", "length_ang": 1.42, "bond_order": 0.25}, {"atoms": "F11–H16", "length_ang": 1.011, "bond_order": 0.56}]}, {"point": "intermediate 1", "what": "an intermediate with the bond whole, and a new group other than water on the metal", "molecules": "Sn₂H₁₀O₉F⁻ + HF", "free_energy_at_25_C_kJ_per_mol": {"ωB97M-V": -89.3, "PBE0-D3(BJ)": -72.7, "r²SCAN-D4": -102.8, "LC-ωPBE-D3(BJ)": -81.0, "ωB97M-V in C-PCM": -110.5}, "energy_without_thermal_terms_by_ωB97M-V_kJ_per_mol": -175.8, "centre": "Sn6", "centre's_charge": 2.0, "centre's_neighbours": [{"atoms": "Sn6–O5", "group": "OH(Sn), which leaves", "length_ang": 2.113, "bond_order": 0.43, "charge": -0.86, "hydrogen_bonds_accepted": 0}, {"atoms": "Sn6–O4", "group": "OH", "length_ang": 2.093, "bond_order": 0.47, "charge": -0.83, "hydrogen_bonds_accepted": 1, "angle_from_the_leaving_atom": 85}, {"atoms": "Sn6–O7", "group": "OH₂", "length_ang": 2.222, "bond_order": 0.31, "charge": -0.73, "hydrogen_bonds_accepted": 0, "angle_from_the_leaving_atom": 85}, {"atoms": "Sn6–O8", "group": "OH", "length_ang": 2.032, "bond_order": 0.57, "charge": -0.91, "hydrogen_bonds_accepted": 1, "angle_from_the_leaving_atom": 87}, {"atoms": "Sn6–O9", "group": "OH", "length_ang": 2.023, "bond_order": 0.61, "charge": -0.96, "hydrogen_bonds_accepted": 0, "angle_from_the_leaving_atom": 174}, {"atoms": "Sn6–F11", "group": "F", "length_ang": 2.015, "bond_order": 0.46, "charge": -0.69, "hydrogen_bonds_accepted": 0, "angle_from_the_leaving_atom": 90}]}, {"point": "saddle 2", "what": "Between the two ends of its descents, Sn6–F10 forms.", "unstable_mode_per_cm": "86i", "that_mode_mostly_changes": ["Sn6–F10"], "free_energy_at_25_C_kJ_per_mol": {"ωB97M-V": -75.0, "PBE0-D3(BJ)": -56.0, "r²SCAN-D4": -87.4, "LC-ωPBE-D3(BJ)": -67.3, "ωB97M-V in C-PCM": -91.3}, "energy_without_thermal_terms_by_ωB97M-V_kJ_per_mol": -160.0, "centre": "Sn6", "centre's_charge": 2.01, "centre's_neighbours": [{"atoms": "Sn6–O5", "group": "OH(Sn), which leaves", "length_ang": 2.134, "bond_order": 0.4, "charge": -0.86, "hydrogen_bonds_accepted": 0}, {"atoms": "Sn6–O7", "group": "OH", "length_ang": 1.998, "bond_order": 0.66, "charge": -0.94, "hydrogen_bonds_accepted": 0, "angle_from_the_leaving_atom": 92}, {"atoms": "Sn6–O8", "group": "OH", "length_ang": 2.013, "bond_order": 0.59, "charge": -0.87, "hydrogen_bonds_accepted": 1, "angle_from_the_leaving_atom": 86}, {"atoms": "Sn6–O9", "group": "OH", "length_ang": 1.991, "bond_order": 0.68, "charge": -0.95, "hydrogen_bonds_accepted": 0, "angle_from_the_leaving_atom": 92}, {"atoms": "Sn6–F10", "group": "F", "length_ang": 3.002, "bond_order": 0.06, "charge": -0.68, "hydrogen_bonds_accepted": 2, "angle_from_the_leaving_atom": 74}, {"atoms": "Sn6–F11", "group": "F", "length_ang": 2.025, "bond_order": 0.46, "charge": -0.69, "hydrogen_bonds_accepted": 0, "angle_from_the_leaving_atom": 175}]}, {"point": "intermediate 2", "what": "an intermediate with the bond whole, and a new group other than water on the metal", "molecules": "Sn₂H₁₁O₉F₂⁻", "free_energy_at_25_C_kJ_per_mol": {"ωB97M-V": -139.0, "PBE0-D3(BJ)": -114.6, "r²SCAN-D4": -152.0, "LC-ωPBE-D3(BJ)": -129.8, "ωB97M-V in C-PCM": -157.3}, "energy_without_thermal_terms_by_ωB97M-V_kJ_per_mol": -228.8, "centre": "Sn6", "centre's_charge": 2.02, "centre's_neighbours": [{"atoms": "Sn6–O5", "group": "OH(Sn), which leaves", "length_ang": 2.159, "bond_order": 0.37, "charge": -0.86, "hydrogen_bonds_accepted": 0}, {"atoms": "Sn6–O7", "group": "OH", "length_ang": 2.066, "bond_order": 0.5, "charge": -0.89, "hydrogen_bonds_accepted": 1, "angle_from_the_leaving_atom": 87}, {"atoms": "Sn6–O8", "group": "OH", "length_ang": 2.067, "bond_order": 0.5, "charge": -0.88, "hydrogen_bonds_accepted": 1, "angle_from_the_leaving_atom": 87}, {"atoms": "Sn6–O9", "group": "OH", "length_ang": 2.03, "bond_order": 0.59, "charge": -0.97, "hydrogen_bonds_accepted": 0, "angle_from_the_leaving_atom": 89}, {"atoms": "Sn6–F10", "group": "F", "length_ang": 2.03, "bond_order": 0.44, "charge": -0.69, "hydrogen_bonds_accepted": 0, "angle_from_the_leaving_atom": 89}, {"atoms": "Sn6–F11", "group": "F", "length_ang": 2.027, "bond_order": 0.45, "charge": -0.69, "hydrogen_bonds_accepted": 0, "angle_from_the_leaving_atom": 177}]}, {"point": "saddle 3", "what": "Between the two ends of its descents, Sn6–O5 breaks.", "unstable_mode_per_cm": "59i", "that_mode_mostly_changes": ["O5–Sn6"], "free_energy_at_25_C_kJ_per_mol": {"ωB97M-V": -86.1, "PBE0-D3(BJ)": -63.1, "r²SCAN-D4": -95.0, "LC-ωPBE-D3(BJ)": -73.8, "ωB97M-V in C-PCM": -104.3}, "energy_without_thermal_terms_by_ωB97M-V_kJ_per_mol": -177.5, "centre": "Sn6", "centre's_charge": 2.03, "centre's_neighbours": [{"atoms": "Sn6–O5", "group": "OH(Sn), which leaves", "length_ang": 3.118, "bond_order": 0.05, "charge": -0.9, "hydrogen_bonds_accepted": 1}, {"atoms": "Sn6–O7", "group": "OH", "length_ang": 1.994, "bond_order": 0.67, "charge": -0.94, "hydrogen_bonds_accepted": 0, "angle_from_the_leaving_atom": 168}, {"atoms": "Sn6–O8", "group": "OH", "length_ang": 2.014, "bond_order": 0.59, "charge": -0.87, "hydrogen_bonds_accepted": 1, "angle_from_the_leaving_atom": 75}, {"atoms": "Sn6–O9", "group": "OH", "length_ang": 1.987, "bond_order": 0.68, "charge": -0.95, "hydrogen_bonds_accepted": 0, "angle_from_the_leaving_atom": 59}, {"atoms": "Sn6–F10", "group": "F", "length_ang": 2.068, "bond_order": 0.38, "charge": -0.64, "hydrogen_bonds_accepted": 1, "angle_from_the_leaving_atom": 81}, {"atoms": "Sn6–F11", "group": "F", "length_ang": 2.024, "bond_order": 0.45, "charge": -0.69, "hydrogen_bonds_accepted": 0, "angle_from_the_leaving_atom": 98}]}, {"point": "the products' complex", "molecules": "SnH₅O₄F₂⁻ + SnH₆O₅", "free_energy_at_25_C_kJ_per_mol": {"ωB97M-V": -96.4, "PBE0-D3(BJ)": -78.0, "r²SCAN-D4": -109.1, "LC-ωPBE-D3(BJ)": -87.8, "ωB97M-V in C-PCM": -113.1}, "energy_without_thermal_terms_by_ωB97M-V_kJ_per_mol": -187.1, "centre": "Sn6", "centre's_charge": 2.02, "centre's_neighbours": [{"atoms": "Sn6–O5", "group": "OH(Sn), which leaves", "length_ang": 4.23, "bond_order": 0, "charge": -0.97, "hydrogen_bonds_accepted": 0}, {"atoms": "Sn6–O8", "group": "OH", "length_ang": 2.04, "bond_order": 0.55, "charge": -0.92, "hydrogen_bonds_accepted": 1}, {"atoms": "Sn6–O9", "group": "OH", "length_ang": 2.032, "bond_order": 0.59, "charge": -0.98, "hydrogen_bonds_accepted": 0}, {"atoms": "Sn6–F10", "group": "F", "length_ang": 2.025, "bond_order": 0.45, "charge": -0.69, "hydrogen_bonds_accepted": 0}, {"atoms": "Sn6–F11", "group": "F", "length_ang": 2.025, "bond_order": 0.45, "charge": -0.69, "hydrogen_bonds_accepted": 0}, {"atoms": "Sn6–O12", "group": "OH₂", "length_ang": 2.227, "bond_order": 0.31, "charge": -0.72, "hydrogen_bonds_accepted": 0}, {"atoms": "Sn6–O13", "group": "OH", "length_ang": 2.055, "bond_order": 0.51, "charge": -0.89, "hydrogen_bonds_accepted": 1}]}], "barrier": {"at_25_C_kJ_per_mol": {"ωB97M-V": 53.0, "PBE0-D3(BJ)": 51.6, "r²SCAN-D4": 56.9, "LC-ωPBE-D3(BJ)": 56.0, "ωB97M-V in C-PCM": 53.0}, "range_over_the_methods_kJ_per_mol": 5.3, "that_range_as_percent_of_ωB97M-V's_barrier": 10, "by_ωB97M-V_it_runs": "from intermediate 2 to saddle 3", "its_parts_by_ωB97M-V_kJ_per_mol": {"energy_in_a_vacuum": 27.7, "the_continuum": 23.6, "zero_point_energy": 1.4, "thermal_enthalpy": -0.7, "minus_T_times_entropy": 1.0}, "the_same_rise_by_the_structures'_B3LYP-D4_kJ_per_mol": 55.4}, "rates": [{"celsius": 25, "barrier_by_ωB97M-V_kJ_per_mol": 53.0, "log10_of_the_rate_per_second_with_1_mol_per_L_of_etchant": {"ωB97M-V": 3.5, "PBE0-D3(BJ)": 3.8, "r²SCAN-D4": 2.8, "LC-ωPBE-D3(BJ)": 3.0, "ωB97M-V in C-PCM": 3.5}}, {"celsius": 80, "barrier_by_ωB97M-V_kJ_per_mol": 53.3, "log10_of_the_rate_per_second_with_1_mol_per_L_of_etchant": {"ωB97M-V": 5.0, "PBE0-D3(BJ)": 5.2, "r²SCAN-D4": 4.4, "LC-ωPBE-D3(BJ)": 4.5, "ωB97M-V in C-PCM": 5.0}}], "another_path": {"mechanism": "binding first: the metal takes a new group, beside its waters or in place of one, and the bond breaks afterwards", "points": ["the reactants' complex", {"point": "saddle 4", "what": "Between the two ends of its descents, Sn6–F10 forms.", "unstable_mode_per_cm": "84i", "that_mode_mostly_changes": ["Sn6–F10"], "free_energy_at_25_C_kJ_per_mol": {"ωB97M-V": -22.2, "PBE0-D3(BJ)": -12.5, "r²SCAN-D4": -40.5, "LC-ωPBE-D3(BJ)": -15.2, "ωB97M-V in C-PCM": -36.8}, "energy_without_thermal_terms_by_ωB97M-V_kJ_per_mol": -115.3, "centre": "Sn6", "centre's_charge": 1.97, "centre's_neighbours": [{"atoms": "Sn6–O5", "group": "O(Sn), which leaves", "length_ang": 1.961, "bond_order": 0.72, "charge": -1.04, "hydrogen_bonds_accepted": 0}, {"atoms": "Sn6–O7", "group": "OH", "length_ang": 1.978, "bond_order": 0.72, "charge": -0.91, "hydrogen_bonds_accepted": 0, "angle_from_the_leaving_atom": 113}, {"atoms": "Sn6–O8", "group": "OH", "length_ang": 2.006, "bond_order": 0.63, "charge": -0.91, "hydrogen_bonds_accepted": 1, "angle_from_the_leaving_atom": 110}, {"atoms": "Sn6–O9", "group": "OH", "length_ang": 1.986, "bond_order": 0.69, "charge": -0.95, "hydrogen_bonds_accepted": 0, "angle_from_the_leaving_atom": 108}, {"atoms": "Sn6–F10", "group": "F", "length_ang": 2.985, "bond_order": 0.06, "charge": -0.68, "hydrogen_bonds_accepted": 2, "angle_from_the_leaving_atom": 76}], "other_imaginary_modes_counted_as_real_per_cm": ["40i"]}, {"point": "intermediate 3", "what": "an intermediate with the bond whole, and a new group other than water on the metal", "molecules": "Sn₂H₁₁O₉F + F⁻", "free_energy_at_25_C_kJ_per_mol": {"ωB97M-V": -76.1, "PBE0-D3(BJ)": -57.4, "r²SCAN-D4": -91.1, "LC-ωPBE-D3(BJ)": -66.1, "ωB97M-V in C-PCM": -93.7}, "energy_without_thermal_terms_by_ωB97M-V_kJ_per_mol": -169.7, "centre": "Sn6", "centre's_charge": 1.97, "centre's_neighbours": [{"atoms": "Sn6–O5", "group": "O(Sn), which leaves", "length_ang": 2.014, "bond_order": 0.6, "charge": -1.06, "hydrogen_bonds_accepted": 0}, {"atoms": "Sn6–O7", "group": "OH₂", "length_ang": 2.232, "bond_order": 0.32, "charge": -0.73, "hydrogen_bonds_accepted": 0, "angle_from_the_leaving_atom": 87}, {"atoms": "Sn6–O8", "group": "OH", "length_ang": 2.02, "bond_order": 0.61, "charge": -0.96, "hydrogen_bonds_accepted": 0, "angle_from_the_leaving_atom": 173}, {"atoms": "Sn6–O9", "group": "OH", "length_ang": 2.028, "bond_order": 0.59, "charge": -0.97, "hydrogen_bonds_accepted": 0, "angle_from_the_leaving_atom": 94}, {"atoms": "Sn6–F10", "group": "F", "length_ang": 2.056, "bond_order": 0.4, "charge": -0.67, "hydrogen_bonds_accepted": 1, "angle_from_the_leaving_atom": 88}, {"atoms": "Sn6–O13", "group": "OH₂", "length_ang": 2.174, "bond_order": 0.36, "charge": -0.75, "hydrogen_bonds_accepted": 0, "angle_from_the_leaving_atom": 89}]}, {"point": "saddle 5", "what": "Between the two ends of its descents, Sn6–F11 forms and H19 moves from F11 to O5.", "unstable_mode_per_cm": "138i", "that_mode_mostly_changes": ["F11–H19", "Sn6–F11", "O5–H19"], "free_energy_at_25_C_kJ_per_mol": {"ωB97M-V": -51.5, "PBE0-D3(BJ)": -34.4, "r²SCAN-D4": -67.8, "LC-ωPBE-D3(BJ)": -44.3, "ωB97M-V in C-PCM": -67.9}, "energy_without_thermal_terms_by_ωB97M-V_kJ_per_mol": -138.0, "centre": "Sn6", "centre's_charge": 2.0, "centre's_neighbours": [{"atoms": "Sn6–O5", "group": "OH(Sn), which leaves", "length_ang": 2.052, "bond_order": 0.5, "charge": -0.91, "hydrogen_bonds_accepted": 0}, {"atoms": "Sn6–O3", "group": "OH", "length_ang": 2.055, "bond_order": 0.53, "charge": -0.89, "hydrogen_bonds_accepted": 1, "angle_from_the_leaving_atom": 91}, {"atoms": "Sn6–O7", "group": "OH", "length_ang": 2.02, "bond_order": 0.58, "charge": -0.89, "hydrogen_bonds_accepted": 1, "angle_from_the_leaving_atom": 100}, {"atoms": "Sn6–O8", "group": "OH", "length_ang": 1.998, "bond_order": 0.68, "charge": -0.92, "hydrogen_bonds_accepted": 0, "angle_from_the_leaving_atom": 139}, {"atoms": "Sn6–F10", "group": "F", "length_ang": 2.023, "bond_order": 0.46, "charge": -0.68, "hydrogen_bonds_accepted": 0, "angle_from_the_leaving_atom": 88}, {"atoms": "Sn6–F11", "group": "F", "length_ang": 2.883, "bond_order": 0.08, "charge": -0.72, "hydrogen_bonds_accepted": 1, "angle_from_the_leaving_atom": 53}], "other_changing_bonds": [{"atoms": "O5–H19", "length_ang": 1.11, "bond_order": 0.53}, {"atoms": "F11–H19", "length_ang": 1.264, "bond_order": 0.3}]}, "intermediate 2", "saddle 3", "the products' complex"], "barrier_at_25_C_kJ_per_mol": {"ωB97M-V": 53.0, "PBE0-D3(BJ)": 51.6, "r²SCAN-D4": 56.9, "LC-ωPBE-D3(BJ)": 56.0, "ωB97M-V in C-PCM": 53.0}}, "net_reaction": {"about": "That bond's reaction with the neutral reagent, between separate molecules in the continuum with no explicit water, each at 1 mol/L but for water, which is pure. Against eight measured equilibria, ωB97M-V's net reactions are 28 kJ/mol (109%) too favourable for the four in which HF replaces a borate's OH, and 6 (47%) off on average for the rest. Against the NBS tables (Wagman et al., J. Phys. Chem. Ref. Data 11, Suppl. 2, 1982), ωB97M-V in SMD hydrates a lone HF 14 kJ/mol (43%) too weakly, and a water 4 kJ/mol (16%) too strongly, which by itself makes the side with HF too high.", "smiles": "F + [OH][Sn]([OH])([OH])[O][Sn]([OH])([OH])[OH] >> [OH][Sn]([OH])([OH])[F] + [OH][Sn]([OH])([OH])[OH]", "free_energy_at_25_C_kJ_per_mol": {"ωB97M-V": -36.4, "PBE0-D3(BJ)": -34.4, "r²SCAN-D4": -37.4, "LC-ωPBE-D3(BJ)": -36.9, "CCSD(T)": -28.8, "ωB97M-V in C-PCM": -29.8}, "energy_without_thermal_terms_by_ωB97M-V_kJ_per_mol": -13.9}, "other_saddles_or_held_points": {"about": "These are the structures' own B3LYP-D4 energies, with no thermal terms, above the reactants' complex. None is on the paths above.", "list": [{"between": ["intermediate 2", "an intermediate with the bond whole, and a new group other than water on the metal"], "is_a_saddle": true, "energy_kJ_per_mol": -35.8, "changing_bonds_ang": ["O–H 1.35", "O–H 1.27", "O–H 1.16", "O–H 1.11"]}, {"between": ["intermediate 2", "an intermediate with the bond whole, and a new group other than water on the metal"], "is_a_saddle": true, "energy_kJ_per_mol": -28.2, "changing_bonds_ang": ["O–H 1.24", "O–H 1.55", "O–H 1.03", "O–H 1.18"]}, {"between": ["the products' complex", "an intermediate with the bond whole, and a new group other than water on the metal"], "is_a_saddle": true, "energy_kJ_per_mol": -24.0, "changing_bonds_ang": ["O–Sn 2.79"]}, {"between": ["intermediate 3", "an intermediate with the bond whole, and a new group other than water on the metal"], "is_a_saddle": true, "energy_kJ_per_mol": -9.3, "changing_bonds_ang": ["Sn–F 3.02", "F–H 1.12", "O–H 1.23"]}]}, "starts_in_the_search": 9317, "series": ["M(OH)₃–OM(OH)₃, in which what changes is the element M", "Sn(OH)₃ bound to a metal through O, in which what changes is the group that leaves", "Sn(OH)₃–OSn(OH)₃ with each etchant"], "structures_ang": {"the separate cluster": ["O -0.421 2.334 -2.634", "Sn 0.180 0.632 -1.827", "O -1.184 -0.805 -1.900", "O 1.748 0.266 -2.974", "O 0.705 0.895 0.064", "Sn 0.072 -0.106 1.635", "O -0.636 1.274 2.857", "O -1.339 -1.302 0.886", "O 1.493 -1.067 2.622", "H -1.204 2.687 -2.177", "H -1.347 -1.128 -0.982", "H 2.152 -0.593 -2.761", "H -0.697 0.946 3.771", "H -1.331 -2.187 1.290", "H 1.810 -1.846 2.132"], "the reactants' complex": ["O 1.018 -1.155 -2.969", "Sn 0.343 0.233 -1.698", "O 1.508 1.389 -0.522", "O -1.612 0.288 -1.192", "O 0.637 -1.316 -0.232", "Sn 0.102 -1.319 1.857", "O -1.773 -1.007 1.176", "O -0.318 -1.119 3.834", "O 0.733 -3.209 2.032", "F 1.272 3.795 -0.550", "F -2.873 2.344 -1.357", "O 1.395 0.223 1.903", "O 0.193 1.618 -3.168", "H 1.029 -0.799 -3.873", "H 1.538 1.044 0.411", "H -1.770 -0.164 -0.320", "H -2.335 1.485 -1.284", "H -0.912 -1.824 4.136", "H 1.048 -3.579 1.191", "H -0.075 2.480 -2.812", "H 1.332 0.719 2.735", "H -2.366 -0.723 1.891", "H 1.359 2.783 -0.540", "H 0.527 -2.189 -0.647"], "saddle 1": ["O -0.671 3.593 0.509", "Sn -1.536 1.830 0.121", "O -2.192 0.479 1.426", "O -1.358 1.058 -1.764", "O 0.470 1.091 0.417", "Sn 1.345 -0.843 0.190", "O 1.882 -2.806 -0.159", "O 2.830 -0.488 1.485", "O -0.265 -1.463 1.217", "F 2.491 -4.265 1.663", "F -1.021 -1.348 -1.855", "O 1.922 -0.369 -1.670", "O -3.335 2.726 -0.195", "H -1.326 4.306 0.435", "H -1.554 -0.278 1.438", "H -1.176 -0.349 -1.834", "H 2.503 -2.898 -0.899", "H 2.762 0.403 1.865", "H -0.498 -2.380 1.001", "H 1.526 0.475 -1.941", "H 1.119 1.795 0.247", "H 2.244 -3.644 0.893", "H -4.041 2.066 -0.278", "H -2.121 1.308 -2.312"], "intermediate 1": ["O 3.190 2.628 -0.194", "Sn 1.906 1.057 0.004", "O 1.976 0.504 -1.905", "O -1.888 -1.435 1.514", "O 0.619 -0.628 0.426", "Sn -1.189 -1.280 -0.453", "O -1.801 0.849 -0.264", "O -0.297 -0.948 -2.248", "O -2.988 -1.685 -1.287", "F -0.098 -1.270 3.057", "F -0.535 -3.185 -0.394", "O 0.273 2.152 0.520", "O 2.999 0.278 1.493", "H 3.021 3.110 -1.019", "H 1.173 -0.043 -2.112", "H -0.944 -1.372 2.417", "H -2.174 1.220 -1.081", "H -0.920 -0.578 -2.892", "H -2.404 -2.246 1.651", "H 3.775 0.836 1.661", "H 0.392 3.096 0.327", "H -1.034 1.460 0.019", "H -3.693 -1.677 -0.620", "H 0.642 -0.844 1.381"], "saddle 2": ["O -0.358 2.034 2.914", "Sn -0.591 1.269 1.049", "O -2.610 1.350 0.861", "O -0.696 -0.704 1.870", "O -0.465 0.258 -0.845", "Sn 0.643 -1.276 -1.832", "O 1.064 -0.084 -3.380", "O 1.937 -1.141 -0.297", "O -1.008 -2.347 -2.134", "F -0.712 -2.616 0.487", "F 1.823 -2.710 -2.639", "O 1.585 0.911 1.157", "O -0.221 3.040 0.132", "H -1.223 2.253 3.293", "H -3.022 0.554 1.231", "H -0.081 -0.856 2.605", "H 0.654 0.787 -3.256", "H 2.799 -1.535 -0.510", "H -0.692 -1.612 1.205", "H -0.183 2.921 -0.830", "H 1.851 0.106 0.588", "H 2.093 1.671 0.825", "H -1.254 -2.619 -1.222", "H -1.333 0.346 -1.274"], "intermediate 2": ["O 0.756 -1.638 -3.054", "Sn 0.596 -1.347 -1.055", "O -0.305 -3.082 -0.509", "O -1.404 -0.477 -1.418", "O 0.344 -0.522 0.886", "Sn -0.411 1.319 1.725", "O -2.001 1.159 0.414", "O 0.672 2.298 0.261", "O -1.422 0.219 3.099", "F 1.217 1.400 2.934", "F -1.062 3.092 2.461", "O 1.341 0.656 -1.516", "O 2.477 -1.962 -0.627", "H 0.360 -2.489 -3.298", "H -1.270 -2.997 -0.555", "H -1.484 -0.059 -2.291", "H -2.262 2.024 0.062", "H 1.450 2.739 0.636", "H -1.690 0.229 -0.708", "H 2.669 -1.842 0.316", "H 1.090 1.384 -0.809", "H 1.056 0.985 -2.385", "H -0.904 0.154 3.916", "H 0.187 -1.244 1.516"], "saddle 3": ["O -1.097 2.559 -2.042", "Sn -1.354 1.228 -0.526", "O 0.607 1.850 0.359", "O -2.053 2.552 0.855", "O -0.153 -0.149 -1.428", "Sn 2.021 -1.804 0.074", "O 3.649 -2.518 0.976", "O 0.297 -2.185 1.043", "O 2.456 -0.773 -1.568", "F 2.053 -0.091 1.231", "F 1.800 -3.549 -0.927", "O -1.427 -0.247 1.170", "O -3.133 0.488 -1.185", "H -1.552 3.390 -1.837", "H 1.173 1.110 0.727", "H -3.013 2.647 0.752", "H 4.021 -1.863 1.588", "H -0.121 -2.988 0.690", "H 0.510 2.505 1.069", "H 1.595 -0.342 -1.783", "H -1.346 0.163 2.047", "H -0.749 -1.001 1.129", "H -0.691 -0.829 -1.861", "H -3.494 -0.154 -0.554"], "the products' complex": ["O -2.267 2.032 2.678", "Sn -0.706 1.704 1.473", "O 0.779 0.410 1.951", "O -1.778 -0.196 1.147", "O -0.781 2.132 -0.463", "Sn 0.681 -1.661 -1.636", "O 0.231 3.397 2.100", "O -0.489 -0.040 -2.041", "O -0.262 -2.838 -2.997", "F 1.902 -3.167 -1.053", "F 2.114 -1.052 -2.930", "O 1.916 -0.446 -0.237", "O -0.531 -2.042 -0.020", "H -2.182 2.904 3.097", "H 1.466 0.864 2.467", "H -2.631 -0.097 0.694", "H 0.995 3.596 1.537", "H -0.338 0.278 -2.944", "H -0.113 -2.640 0.619", "H 1.471 -0.132 0.620", "H -1.255 -0.952 0.656", "H 0.164 -3.707 -3.050", "H 2.304 0.343 -0.649", "H -0.691 1.311 -1.020"], "saddle 4": ["O -1.532 1.173 -1.789", "Sn 0.525 1.098 -0.956", "O -0.645 1.268 0.972", "O 2.298 0.904 0.221", "O 0.360 -0.911 -0.880", "Sn -0.249 -1.980 0.648", "O 0.578 -3.776 0.713", "O 0.055 -0.973 2.356", "O -2.226 -2.127 0.530", "F 2.510 -1.135 1.411", "F -2.919 0.471 0.132", "O 0.596 3.106 -0.900", "O 1.386 1.115 -2.777", "H -1.634 0.593 -2.563", "H -1.611 1.025 0.790", "H 2.418 -0.046 0.794", "H -0.008 -4.447 0.324", "H 1.038 -0.922 2.409", "H -2.578 -1.214 0.367", "H 2.493 1.656 0.803", "H -0.345 0.620 1.664", "H 0.166 3.438 -0.097", "H 1.536 0.210 -3.092", "H -2.212 0.852 -1.081"], "intermediate 3": ["O -1.127 2.447 1.020", "Sn -0.535 0.647 1.663", "O 1.470 1.639 1.941", "O -0.621 0.456 3.646", "O 0.421 -0.748 0.643", "Sn 0.088 -0.977 -1.330", "O -1.955 -1.680 -0.768", "O -0.389 -1.023 -3.292", "O 0.852 -2.855 -1.394", "F -0.758 0.897 -1.313", "F 2.570 1.828 -0.259", "O -2.341 -0.328 1.386", "O 1.998 -0.017 -1.727", "H -1.230 2.355 0.055", "H 2.068 1.126 2.509", "H 0.153 0.850 4.081", "H -2.247 -1.165 0.070", "H -0.127 -1.875 -3.675", "H 1.137 -3.133 -0.509", "H 2.244 0.797 -1.099", "H -2.629 -1.524 -1.451", "H 1.952 1.730 1.028", "H 2.106 0.278 -2.647", "H -3.100 0.275 1.420"], "saddle 5": ["O -1.863 -1.033 0.374", "Sn -0.793 0.627 1.482", "O 1.634 -1.545 -0.529", "O 0.743 -0.949 1.785", "O 0.184 0.979 -0.322", "Sn 0.785 -0.234 -1.864", "O -0.822 -1.450 -2.007", "O 2.355 -0.462 -3.078", "O 0.378 1.926 2.507", "F 0.035 1.140 -3.146", "F 2.301 1.898 -0.652", "O -2.365 1.818 1.015", "O -1.626 -0.160 3.147", "H -1.536 -1.253 -0.556", "H 2.599 -1.591 -0.615", "H 1.068 2.309 1.944", "H -1.439 -1.162 -2.700", "H 0.400 -1.745 2.224", "H 1.140 1.541 -0.302", "H -2.175 2.332 0.214", "H 1.164 -1.251 0.897", "H -1.858 -1.868 0.870", "H -2.582 0.001 3.156", "H 2.274 0.132 -3.842"]}, "run_times": ["search by a learned potential (OrbMol-v2) plus a model of solvation (24 atoms): 659 s on 32 vCPUs (Intel Xeon).", "convergence of saddles, with the descents to their ends, by B3LYP-D4 in C-PCM water, in PySCF, 18 runs (24 atoms): 398 to 1,236 s each on 8 vCPUs (AMD EPYC, Intel Xeon).", "relaxation of the lowest candidates by B3LYP-D4 in C-PCM water, in PySCF, 11 runs (15 to 24 atoms): 251 to 968 s each on 8 vCPUs (AMD EPYC, Intel Xeon).", "search by a learned potential (OrbMol-v2) plus a model of solvation, 5 runs (9 to 24 atoms): 114 to 2,610 s each on 16 vCPUs (AMD EPYC, Intel Xeon).", "vibrations by B3LYP-D4 in C-PCM water, in PySCF, 11 runs (15 to 24 atoms): 254 to 1,776 s each on 16 vCPUs (AMD EPYC, Intel Xeon).", "def2-TZVPD single points in PySCF, in four functionals in SMD water, and in ωB97M-V also in C-PCM and a vacuum, 22 runs (24 atoms): 540 to 958 s each on 8 vCPUs (AMD EPYC, Intel Xeon).", "relaxation of the lowest candidates by B3LYP-D4 in C-PCM water, in PySCF, 6 runs (2 to 9 atoms): 12 to 130 s each on 4 vCPUs (AMD EPYC).", "vibrations by B3LYP-D4 in C-PCM water, in PySCF, 6 runs (2 to 9 atoms): 7 to 149 s each on 4 vCPUs (AMD EPYC, Intel Xeon).", "def2-TZVPD single points in PySCF, in four functionals in SMD water, and in ωB97M-V also in C-PCM and a vacuum, 6 runs (2 to 15 atoms): 11 to 378 s each on 4 vCPUs (AMD EPYC).", "search by a learned potential (OrbMol-v2) plus a model of solvation, 3 runs (2 to 9 atoms): 11 to 213 s each on 4 vCPUs (AMD EPYC)."]}